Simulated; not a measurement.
{"formula": "CsF", "space_group": "Fm-3m", "property": "relaxed structure and ground state", "method": {"name": "PBEsol", "program": "VASP 6.6.1", "in_general": "The crystal is relaxed with density functional theory in VASP, a plane-wave PAW code, using PBEsol, a GGA functional, with spin. DFT starts from a learned potential's guess (PET-MAD or PET-OMat) where that lies near the starting structure, and from the starting structure too where the guess goes far. A few collinear magnetic orders are tried wherever a moment survives, and the relaxation keeps the starting symmetry unless such an order lowers it. All this is at 0 K, for perfectly ordered crystals, without zero-point energy, spin–orbit coupling, a Hubbard U or long-range dispersion forces. VASP gives the energies, forces and stresses, and our own optimiser moves the atoms and the cell, with the stress corrected for the finite cutoff."}, "values": {"volume_Å3_per_atom": 26.43, "density_g_per_cm3": 4.77, "formation_energy_eV_per_atom": -2.661, "band_gap_eV": 5.38, "least_direct_gap_eV": 5.64, "magnetic_order": "none"}, "structure": {"cell": {"a": 5.958}, "sites": [["Cs", "4a", 0, 0, 0], ["F", "4b", 0.5, 0.5, 0.5]], "relaxed_in": "PBEsol", "starting_structure": "a measured one from the Crystallography Open Database", "before_relaxation": {"space_group": "Fm-3m", "cell": {"a": 6.008}, "sites": [["Cs", "4a", 0, 0, 0], ["F", "4b", 0.5, 0.5, 0.5]]}}, "measured": ["Measured at an unlisted temperature: a = 6.008 Å (Wyckoff, Crystal Structures, volume 1, 1963; COD 9008621). The relaxed volume is 2.5% smaller."], "notes_on_the_results": {"notes": ["Relaxed CsF: space group Fm-3m, 2 atoms in the primitive cell, 26.43 Å³ per atom, 4.77 g/cm³", "Neighbours: Cs has 6 F at 2.98 Å [CsF₆ octahedron]. F has 6 Cs at 2.98 Å.", "Formation energy: −2.661 eV per atom, from bcc Cs (space group Im-3m) and F₂ molecules.", "Magnetism: no moments survive from a start with parallel spins.", "Band gap (PBEsol): 5.38 eV, indirect, from X to Γ. The least direct gap is 5.64 eV, at X."]}, "run_times": {"this_calculation": ["VASP, PBEsol single point, 2 runs (2 atoms): 8 s (7×7×7 k-mesh) and 11 s (5×5×5 k-mesh, spin-polarised, light settings) on 16 vCPUs.", "The learned potential PET-OMat, finite-difference Hessian to precondition DFT's relaxation (2 atoms): 9 s on 4 vCPUs (AMD EPYC).", "VASP, PBEsol relaxation (2 atoms, 5×5×5 k-mesh, 3 steps): 16 s on 16 vCPUs (AMD EPYC).", "VASP, PBEsol single point with band energies (2 atoms, 6×6×6 k-mesh, bands at 52 k-points): 15 s on 16 vCPUs (AMD EPYC).", "Together these used 14 vCPU-minutes."]}}